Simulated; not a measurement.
{"formula": "NiTiO3", "space_group": "P1", "property": "electric field gradients and quadrupole couplings", "method": {"name": "r²SCAN+U (U = 2.4 eV on Ni and 1.4 eV on Ti)", "program": "our DFT code", "known_error": "In our tests on 74 crystals, none a known magnet or with a U, 83 quadrupole couplings lay typically 10% from the measured ones, but small ones can be far off, and in four salts with nearly degenerate d orbitals Fe's Mössbauer splittings were mostly 1.6 to 3 times too large."}, "notes": ["The gradients are for atoms at rest. Vzz is the tensor's principal value of largest size. A coupling is the size of eQVzz/h, for the isotope's tabulated quadrupole moment Q (Stone, IAEA, INDC(NDS)-0833, 2021). A site's number counts its element's sites in the structure's order.", "The gradients are those of the magnetic state, whose order, uneven filling of the orbitals or slight distortion can give a site a gradient or an asymmetry that the structure's symmetry forbids. Where it makes a site's atoms differ, the largest is given. An NQR line leaves out the hyperfine field of that order, which would split it.", "The remaining notes are on the crystal's structure and ground state.", "In our tests on oxides of divalent Mn or Ni, the gap in r²SCAN with a U was mostly too narrow, by up to 1.8 eV.", "r²SCAN+U can choose the wrong magnetic order, or give one to a crystal that really has none."], "caution": "Some of these results are doubtful; see the notes after them.", "structure": {"cell": {"a": 5.451, "b": 8.965, "c": 8.966, "alpha": 68.46, "beta": 84.95, "gamma": 85.05}, "sites": [["Ni", "1a", 0, 0, 0], ["Ni", "1a", 0.0001, 0.2518, 0.2455], ["Ni", "1a", 0.0835, 0.3993, 0.8997], ["Ni", "1a", 0.0905, 0.8975, 0.3956], ["Ni", "1a", 0.4858, 0.7485, 0.2519], ["Ni", "1a", 0.4893, 0.2515, 0.7458], ["Ni", "1a", 0.5897, 0.3985, 0.3972], ["Ni", "1a", 0.9915, 0.7474, 0.7457], ["Ti", "1a", 0.005, 0.5004, 0.5012], ["Ti", "1a", 0.0681, 0.6601, 0.1458], ["Ti", "1a", 0.0774, 0.1449, 0.6452], ["Ti", "1a", 0.4944, 0.496, 0.0044], ["Ti", "1a", 0.4962, 0.0093, 0.4869], ["Ti", "1a", 0.5784, 0.6422, 0.6475], ["Ti", "1a", 0.5837, 0.9023, 0.8933], ["Ti", "1a", 0.6036, 0.1453, 0.1349], ["O", "1a", 0.131, 0.3505, 0.691], ["O", "1a", 0.1367, 0.9592, 0.5976], ["O", "1a", 0.137, 0.842, 0.1994], ["O", "1a", 0.1466, 0.4656, 0.0994], ["O", "1a", 0.2763, 0.5448, 0.3553], ["O", "1a", 0.3014, 0.5994, 0.79], ["O", "1a", 0.3043, 0.0392, 0.8477], ["O", "1a", 0.3153, 0.1017, 0.2915], ["O", "1a", 0.439, 0.1908, 0.5438], ["O", "1a", 0.4465, 0.2949, 0.957], ["O", "1a", 0.446, 0.7031, 0.0336], ["O", "1a", 0.45, 0.7941, 0.4604], ["O", "1a", 0.6271, 0.8592, 0.6963], ["O", "1a", 0.6273, 0.9548, 0.0929], ["O", "1a", 0.6348, 0.3591, 0.1877], ["O", "1a", 0.6373, 0.458, 0.5986], ["O", "1a", 0.7693, 0.5489, 0.8523], ["O", "1a", 0.7798, 0.0472, 0.3519], ["O", "1a", 0.7978, 0.0968, 0.7887], ["O", "1a", 0.8012, 0.5997, 0.2932], ["O", "1a", 0.9344, 0.1996, 0.0493], ["O", "1a", 0.9334, 0.791, 0.9523], ["O", "1a", 0.9392, 0.6882, 0.5479], ["O", "1a", 0.9476, 0.2921, 0.4586]], "relaxed_in": "r²SCAN+U (U = 2.4 eV on Ni and 1.4 eV on Ti)", "starting_structure": "a calculated one from the Materials Project"}, "values": {"sites": {"Ni1": {"Vzz_1e21_V_per_m2": 2.34, "asymmetry": 0.31, "isotope": "61Ni", "quadrupole_coupling_size_MHz": 9.18, "highest_NQR_line_MHz": 4.67}, "Ni2": {"Vzz_1e21_V_per_m2": -2.76, "asymmetry": 0.12, "isotope": "61Ni", "quadrupole_coupling_size_MHz": 10.8, "highest_NQR_line_MHz": 5.41}, "Ni3": {"Vzz_1e21_V_per_m2": -2.76, "asymmetry": 0.1, "isotope": "61Ni", "quadrupole_coupling_size_MHz": 10.8, "highest_NQR_line_MHz": 5.42}, "Ni4": {"Vzz_1e21_V_per_m2": -2.69, "asymmetry": 0.3, "isotope": "61Ni", "quadrupole_coupling_size_MHz": 10.5, "highest_NQR_line_MHz": 5.34}, "Ni5": {"Vzz_1e21_V_per_m2": -2.92, "asymmetry": 0.69, "isotope": "61Ni", "quadrupole_coupling_size_MHz": 11.5, "highest_NQR_line_MHz": 6.16}, "Ni6": {"Vzz_1e21_V_per_m2": -1.27, "asymmetry": 0.65, "isotope": "61Ni", "quadrupole_coupling_size_MHz": 4.97, "highest_NQR_line_MHz": 2.66}, "Ni7": {"Vzz_1e21_V_per_m2": 0.48, "asymmetry": 0.54, "isotope": "61Ni", "quadrupole_coupling_size_MHz": 1.86, "highest_NQR_line_MHz": 0.975}, "Ni8": {"Vzz_1e21_V_per_m2": -1.42, "asymmetry": 0.22, "isotope": "61Ni", "quadrupole_coupling_size_MHz": 5.58, "highest_NQR_line_MHz": 2.81}, "Ti1": {"Vzz_1e21_V_per_m2": 3.45, "asymmetry": 0.22, "Vzz_axis": "at 68° to its shortest bond (to O)", "isotope": "49Ti", "quadrupole_coupling_size_MHz": 20.6, "highest_NQR_line_MHz": 4.4}, "Ti2": {"Vzz_1e21_V_per_m2": 4.1, "asymmetry": 0.88, "Vzz_axis": "along a", "isotope": "49Ti", "quadrupole_coupling_size_MHz": 24.5, "highest_NQR_line_MHz": 4.82}, "Ti3": {"Vzz_1e21_V_per_m2": 3.2, "asymmetry": 0.57, "Vzz_axis": "at 48° to its shortest bond (to O)", "isotope": "49Ti", "quadrupole_coupling_size_MHz": 19.1, "highest_NQR_line_MHz": 3.95}, "Ti4": {"Vzz_1e21_V_per_m2": 3.59, "asymmetry": 0.54, "Vzz_axis": "at 73° to its shortest bond (to O)", "isotope": "49Ti", "quadrupole_coupling_size_MHz": 21.5, "highest_NQR_line_MHz": 4.46}, "Ti5": {"Vzz_1e21_V_per_m2": -2.65, "asymmetry": 0.77, "Vzz_axis": "at 44° to its shortest bond (to O)", "isotope": "49Ti", "quadrupole_coupling_size_MHz": 15.8, "highest_NQR_line_MHz": 3.18}, "Ti6": {"Vzz_1e21_V_per_m2": 3.94, "asymmetry": 0.32, "Vzz_axis": "at 44° to its shortest bond (to O)", "isotope": "49Ti", "quadrupole_coupling_size_MHz": 23.5, "highest_NQR_line_MHz": 4.99}, "Ti7": {"Vzz_1e21_V_per_m2": -2.3, "asymmetry": 0.66, "Vzz_axis": "towards a neighbouring O", "isotope": "49Ti", "quadrupole_coupling_size_MHz": 13.7, "highest_NQR_line_MHz": 2.8}, "Ti8": {"Vzz_1e21_V_per_m2": -2.55, "asymmetry": 0.9, "Vzz_axis": "towards a neighbouring O", "isotope": "49Ti", "quadrupole_coupling_size_MHz": 15.2, "highest_NQR_line_MHz": 2.97}, "O1": {"Vzz_1e21_V_per_m2": -3.1, "asymmetry": 0.48, "isotope": "17O", "quadrupole_coupling_size_MHz": 1.92, "highest_NQR_line_MHz": 0.553}, "O2": {"Vzz_1e21_V_per_m2": -3.25, "asymmetry": 0.65, "isotope": "17O", "quadrupole_coupling_size_MHz": 2.01, "highest_NQR_line_MHz": 0.564}, "O3": {"Vzz_1e21_V_per_m2": -4.33, "asymmetry": 0.26, "isotope": "17O", "quadrupole_coupling_size_MHz": 2.68, "highest_NQR_line_MHz": 0.794}, "O4": {"Vzz_1e21_V_per_m2": -3.77, "asymmetry": 0.55, "isotope": "17O", "quadrupole_coupling_size_MHz": 2.33, "highest_NQR_line_MHz": 0.665}, "O5": {"Vzz_1e21_V_per_m2": -3.18, "asymmetry": 0.73, "isotope": "17O", "quadrupole_coupling_size_MHz": 1.97, "highest_NQR_line_MHz": 0.544}, "O6": {"Vzz_1e21_V_per_m2": -3.12, "asymmetry": 0.67, "isotope": "17O", "quadrupole_coupling_size_MHz": 1.93, "highest_NQR_line_MHz": 0.539}, "O7": {"Vzz_1e21_V_per_m2": -2.94, "asymmetry": 0.76, "isotope": "17O", "quadrupole_coupling_size_MHz": 1.82, "highest_NQR_line_MHz": 0.5}, "O8": {"Vzz_1e21_V_per_m2": -3.6, "asymmetry": 0.41, "isotope": "17O", "quadrupole_coupling_size_MHz": 2.23, "highest_NQR_line_MHz": 0.648}, "O9": {"Vzz_1e21_V_per_m2": -3.1, "asymmetry": 0.75, "isotope": "17O", "quadrupole_coupling_size_MHz": 1.92, "highest_NQR_line_MHz": 0.528}, "O10": {"Vzz_1e21_V_per_m2": -3.34, "asymmetry": 0.68, "isotope": "17O", "quadrupole_coupling_size_MHz": 2.07, "highest_NQR_line_MHz": 0.577}, "O11": {"Vzz_1e21_V_per_m2": -2.82, "asymmetry": 0.32, "isotope": "17O", "quadrupole_coupling_size_MHz": 1.74, "highest_NQR_line_MHz": 0.513}, "O12": {"Vzz_1e21_V_per_m2": -3.24, "asymmetry": 0.68, "isotope": "17O", "quadrupole_coupling_size_MHz": 2.0, "highest_NQR_line_MHz": 0.559}, "O13": {"Vzz_1e21_V_per_m2": -2.87, "asymmetry": 0.41, "isotope": "17O", "quadrupole_coupling_size_MHz": 1.77, "highest_NQR_line_MHz": 0.516}, "O14": {"Vzz_1e21_V_per_m2": -2.77, "asymmetry": 0.69, "isotope": "17O", "quadrupole_coupling_size_MHz": 1.72, "highest_NQR_line_MHz": 0.478}, "O15": {"Vzz_1e21_V_per_m2": 3.1, "asymmetry": 0.99, "isotope": "17O", "quadrupole_coupling_size_MHz": 1.92, "highest_NQR_line_MHz": 0.508}, "O16": {"Vzz_1e21_V_per_m2": -3.03, "asymmetry": 0.61, "isotope": "17O", "quadrupole_coupling_size_MHz": 1.88, "highest_NQR_line_MHz": 0.529}, "O17": {"Vzz_1e21_V_per_m2": -3.22, "asymmetry": 0.57, "isotope": "17O", "quadrupole_coupling_size_MHz": 1.99, "highest_NQR_line_MHz": 0.566}, "O18": {"Vzz_1e21_V_per_m2": -2.83, "asymmetry": 0.86, "isotope": "17O", "quadrupole_coupling_size_MHz": 1.75, "highest_NQR_line_MHz": 0.474}, "O19": {"Vzz_1e21_V_per_m2": -2.83, "asymmetry": 0.65, "isotope": "17O", "quadrupole_coupling_size_MHz": 1.75, "highest_NQR_line_MHz": 0.49}, "O20": {"Vzz_1e21_V_per_m2": -3.41, "asymmetry": 0.57, "isotope": "17O", "quadrupole_coupling_size_MHz": 2.11, "highest_NQR_line_MHz": 0.6}, "O21": {"Vzz_1e21_V_per_m2": -4.01, "asymmetry": 0.38, "isotope": "17O", "quadrupole_coupling_size_MHz": 2.48, "highest_NQR_line_MHz": 0.725}, "O22": {"Vzz_1e21_V_per_m2": -2.62, "asymmetry": 0.9, "isotope": "17O", "quadrupole_coupling_size_MHz": 1.62, "highest_NQR_line_MHz": 0.437}, "O23": {"Vzz_1e21_V_per_m2": -3.16, "asymmetry": 0.55, "isotope": "17O", "quadrupole_coupling_size_MHz": 1.95, "highest_NQR_line_MHz": 0.557}, "O24": {"Vzz_1e21_V_per_m2": -3.09, "asymmetry": 0.47, "isotope": "17O", "quadrupole_coupling_size_MHz": 1.91, "highest_NQR_line_MHz": 0.551}}}, "ground_state": {"method": "r²SCAN+U", "program": "our DFT code", "energy_above_hull_meV_per_atom": 18, "magnetic_order": "ferrimagnetic", "kind_of_order_is_decided_in_this_method": false}, "notes_on_the_results": {"notes": ["The gradient at Ni1, Ni2, Ni3, Ni4, Ni5, Ni6, Ni7 and Ni8 is less sure than the known error says. In our repeats of gradients over 0.3 × 10²¹ V/m² that passed our other checks, our DFT code's and VASP's sizes differed by over a quarter at 17 of 48 sites of Ni and 12 of 44 of Ir, against 4% of all others.", "Where the asymmetry is near 1, Vzz's sign and axis say little.", "The remaining notes are on the crystal's structure and ground state.", "The crystal lies 18 meV per atom above another structure of this formula, a measured one (COD 9007389) in space group R-3.", "The magnetic order is undecided, since the lowest states are too close to rank with confidence.", "The gap depends on the order: in r²SCAN+U and on the same k-points, another state, with opposed spins and no net moment, has a gap that is 0.06 eV wider."]}, "run_times": {"this_property": ["Our DFT code, r²SCAN+U single point with electric field gradients (40 atoms, 112 k-points, spin-polarised): 4.6 min on 16 vCPUs (AMD EPYC)."]}}